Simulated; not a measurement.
{"formula": "CsIrO4", "space_group": "I4_1/a", "property": "magnetic ground state among collinear orders", "method": {"name": "r²SCAN", "program": "The DFT code, and the DFT code for spin–orbit coupling, in r²SCAN's locally collinear form", "known_error": "On insulators without a U in our tests, it told rightly whether a magnet has a net moment or is an antiferromagnet in 124 of 135, missed measured ordered moments by 0.4 μB on average, and gave an order to 9 of 22 that really have none. Its competing phases and elements may have used any of our builds. Put on one zero, their energies agreed within 0.13 meV per atom in nine of ten, but about one magnetic run in fifty ended in another state."}, "notes": ["The moments are spins alone, and a site's is that within a sphere whose radius is about 0.4 of its atom's shortest bond. That holds only a third to three quarters of a 4d or 5d ion's spin.", "The values with spin–orbit coupling rest on a further run, with no atom moved and the spins started along c. All the others leave it out.", "The magnetic orders were compared without spin–orbit coupling, which is strong on Ir, and can change which is lowest."], "caution": "Some of these results are doubtful; see the notes after them.", "values": {"magnetic_order": "antiferromagnetic", "kind_of_order_is_decided_in_this_method": true, "net_moment_μB_per_formula_unit": 0.0, "site_moments_μB": {"Ir": [0.56, -0.56], "O": [0.24, -0.24]}, "with_spin_orbit": {"sizes_of_spin_moments_μB": {"Ir": 0.55, "O": 0.24}}, "without_it_on_the_same_k_points": {"sizes_of_spin_moments_μB": {"Ir": 0.57, "O": 0.24}}, "list_of_orders": [{"order": "the ground state's order (spins opposed in 3/4 of the Ir–Ir pairs at 4.62 Å and half at 6.09 Å)", "energy_meV_per_magnetic_atom": -2.0}, {"order": "spins opposed in half of the Ir–Ir pairs at 4.62 Å and all at 6.09 Å", "energy_meV_per_magnetic_atom": -1.9}, {"order": "spins opposed in all of the Ir–Ir pairs at 4.62 Å and none at 6.09 Å", "energy_meV_per_magnetic_atom": -1.8}, {"order": "spins opposed in 1/4 of the Ir–Ir pairs at 4.62 Å and half at 6.09 Å", "energy_meV_per_magnetic_atom": -1.6}, {"order": "parallel spins", "energy_meV_per_magnetic_atom": 0}]}, "structure": {"origin_choice": 2, "cell": {"a": 6.095, "c": 13.894}, "sites": [["Cs", "4a", 0, 0.25, 0.125], ["Ir", "4b", 0, 0.25, 0.625], ["O", "16f", 0.1018, 0.0355, 0.6973]], "relaxed_in": "r²SCAN", "starting_structure": "a calculated one, made by putting other elements into a structure from the Materials Project or the Crystallography Open Database and relaxing it with the learned potential PET-OMat"}, "ground_state": {"method": "r²SCAN", "program": "The DFT code, and the DFT code for spin–orbit coupling, in r²SCAN's locally collinear form", "energy_above_hull_meV_per_atom": 94}, "notes_on_the_results": {"notes": ["By their coarse meshes of k-points, the list's energies can be several meV off.", "Another structure of this formula, one from Alexandria in space group C2/c, lies 75 meV per atom below the crystal.", "Spins are opposed in 3/4 of the Ir–Ir pairs at 4.62 Å and in half at 6.09 Å. The spins form (101) layers 1.4 to 4.2 Å apart, two up and two down.", "This is the lowest state found from seven collinear starts. The list's distances and energies, per Ir, are from rougher runs with fewer k-points, on the structure relaxed from parallel spins. With the full k-points, and relaxed only where that promised a gain, this state lies 2.0 meV per Ir below parallel spins. Relaxing this order promised next to no gain, so its structure is the one to which the parallel start relaxed. The list leaves out further states, from −0.9 up.", "Without a U, the gap in r²SCAN of a compound with moments on an open d shell can be several times too narrow.", "The two runs' gaps are 1.04 eV with the coupling and 1.11 eV without it, and the gap that is given adds that change to the ground state's own.", "With spin–orbit coupling, Ir's spin density can point many ways within each atom, and r²SCAN has no unique form for that. The run with it takes the locally collinear form, which follows the spin's direction at each point. The gap and Ir's spin can depend strongly on that choice, and on the code. The projected form, which is the DFT code's default and takes only the spin along one axis, tends to give narrower gaps, and the multicollinear form wider ones. None is known to be the most accurate.", "The integral of the spin density's size, whatever its direction, is 2.12 μB per formula unit with the coupling and 2.15 without it."]}}